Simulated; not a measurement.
{"molecule": "ZrClI", "what": "How chloroiodozirconium ionises, takes up an electron and breaks into ions, in the gas", "formula": "ClIZr", "about": "Each species is calculated as one molecule in vacuum, in its lowest form found. Molecules are chosen to fill series, and some have never been made.", "series": ["The ions of MClI, in the gas", "The ions of ZrClX, in the gas", "The ions of ZrClₙI, in the gas", "The ions of ZrCl₂₋ₙIₙ, in the gas", "Ions by the loss of Cl from MClI, in the gas", "Ions by the loss of Cl from ZrClX, in the gas", "Ions by the loss of Cl from ZrClₙI, in the gas", "Ions by the loss of I from MClI, in the gas", "Ions by the loss of X from ZrClX, in the gas", "Ions by the loss of I from ZrClₙI, in the gas"], "method": {"program": "PySCF 2.15.1, with density fitting. Our own code converges most of its orbitals, by direct minimisation, moves the atoms, and does some of its sums in a faster order.", "structures": "Relaxed in ωB97X-D3(BJ) and def2-TZVP (def2-SVP on C and H past 12 atoms), with core potentials beyond Kr, and with diffuse s and p functions for an anion. Differences of its forces gave the harmonic vibrations. Hirshfeld's charges and spins rest on spherical, spin-restricted Hartree–Fock atoms in their ground configurations, with fractional fillings.", "search": "A neutral's shapes, conformers and spins were searched with the learned potential OrbMol-v2, and then with DFT. Each ion was relaxed in its likely spins, first in def2-SVP, from the neutral's structure, from forms that the potential proposed and, with up to 8 atoms, from stretched and bent ones. It's the lowest form that any start reached, even if its bonds changed. Other isomers weren't searched for, and may lie lower.", "energies": "Differences of single points on those structures, with all electrons and scalar relativity (X2C), in x2c-TZVPPall with diffuse s, p and d functions (on H, x2c-TZVPall with a diffuse s). Each electronic state is the lowest found in ωB97X-D3(BJ), and the other methods start from it. Open shells are unrestricted, and so is a singlet where that was found to lower it. The main method is ωB97M-V, whose VV10 term is added after convergence, and B2GP-PLYP is a double hybrid. Each species has the spin that is lowest in ωB97M-V, unless all three other functionals put another lower. PBE0, and r²SCAN more so, tend to spread a hole or an extra electron too widely, which makes such ions too stable. An anion counts only if it holds its electron, in ωB97M-V and at its own structure, since the energy of one that doesn't depends on the basis.", "CCSD(T)": "On BHandHLYP's determinant of the same state, in x2c-QZVPPall with diffuse s to f functions (on H, x2c-TZVPPall with diffuse s and p). The empty orbitals are cut to the natural ones with fillings over about 10⁻⁴, and MP2 adds the rest. The valence is correlated, with the outer core of groups 1 to 12 and the filled d shell of groups 13 and 14. It isn't extrapolated to a complete basis.", "shared_terms": "Every method's value includes the same spin–orbit shift, from two-component X2C with Boettger's screening, in a split-valence basis, with 30% exact and 70% non-collinear Slater exchange, whose spin part is scaled where a transition metal's spin would otherwise change. In tests that scaling itself lowered a state by up to 0.14 eV (2% of an ionisation energy), and which states had it isn't recorded. The shift can also miss much of a degenerate level's lowering, which matters most in small radicals of heavy metals. Adiabatic values and thresholds are for 0 K, with the same unscaled zero-point energies. Vertical ones have none. An affinity is positive where the anion lies below the neutral.", "neutrals_whose_search_was_refined_in_PBE0-D3(BJ)_in_dft": ["ZrI", "ZrCl"]}, "checks_against_measurements": ["On 24 measured vertical ionisation energies of transition metals' compounds (d⁰ and d¹⁰ halides and oxides, metallocenes and two carbonyls), ωB97M-V is off by a mean of 0.22 eV (2.3%), which passes the limit of 5% that was set beforehand, as do its trends. Its mean signed error is -0.7%, and its largest is 0.64 eV. Its differences between related molecules are 32% off, and 27 of the 30 that are clearly not zero have the right sign. The other methods' mean errors are PBE0-D3(BJ) 3.5% on 24, r²SCAN-D4 4.2% on 24, B2GP-PLYP-D3(BJ) 4.2% on 24, CCSD(T) 1.6% on 16.", "On 23 measured adiabatic ionisation energies of transition metals' compounds (small oxides, carbonyls, Cp compounds and three monofluorides), ωB97M-V is off by a mean of 0.22 eV (2.9%), which passes the limit of 5% that was set beforehand, as do its trends. It had no case like this one, so this counts as unchecked.", "On 36 measured adiabatic electron affinities of transition metals' compounds (mostly oxides and carbonyls, with only two halides), ωB97M-V is off by a mean of 0.20 eV (9.8%), which passes the limit of 12% that was set beforehand, as do its trends. It had no case like this one, so this counts as unchecked.", "On 14 measured vertical detachment energies (two thirds of them of metal halides' closed-shell anions), ωB97M-V is off by a mean of 0.13 eV (2.7%), but that is too few to judge. It gave no value for 1 more. Its mean signed error is -2.0%, and its largest is 0.22 eV. Its differences between related molecules are 17% off, and 5 of the 5 that are clearly not zero have the right sign. The other methods' mean errors are PBE0-D3(BJ) 11.1% on 14, r²SCAN-D4 15.0% on 14, B2GP-PLYP-D3(BJ) 5.4% on 14, CCSD(T) 1.2% on 14.", "On 16 measured thresholds of dissociative ionisation (of halomethanes, three hydrides and three carbonyls), ωB97M-V is off by a mean of 0.25 eV (2.1%), which passes the limit of 3% that was set beforehand, as do its trends. It had no case like this one, so this counts as unchecked.", "Vertical affinities and the other thresholds have no check of their own."], "check_of_the_search": "120 of these molecules, of up to 25 atoms, were drawn at random and calculated again from other starts, with twice the search. Of 63 main-group ones, 59 kept their ionisation energies and adiabatic affinity within 0.05 eV (about 0.5% of an ionisation energy), and in 1 a value changed by over 0.2 eV or only one search found the ion. Of 57 with a transition metal, 54 kept their ionisation energies and adiabatic affinity within 0.05 eV (about 0.5% of an ionisation energy), and in none a value changed by over 0.2 eV or only one search found the ion.", "check_in_a_second_code": "Psi4 1.11 repeated ωB97M-V's single points for 56 small molecules drawn at random, from its own first guess and with no search for the electronic state. Of 99 adiabatic ionisation energies and affinities, 88 agree within 0.02 eV (about 0.2% of an ionisation energy, or 1% of an affinity), and 9 differ by over 0.1 eV. In 8 of those Psi4's total energies are the higher, as they would be if it stopped in a higher state. The median difference is 0.3 meV. ", "doubts": ["ωB97X-D3(BJ)'s bonds from iodine to heavy atoms are often 1 to 2% shorter than PBE0-D3(BJ)'s, and probably too short and stiff. We estimate that this lowers every method's vertical affinity and detachment energy by about 0.05 eV for each iodine, and by up to 0.3 eV (10 to 17%) in SnI4.", "Some of these results are doubtful; see the notes after them."], "ionisation": {"vertical_ionisation_energy": {"eV": {"ωB97M-V": 7.34, "PBE0-D3(BJ)": 7.4, "r²SCAN-D4": 7.43, "B2GP-PLYP-D3(BJ)": 7.36, "CCSD(T)": 7.43}, "agreement": "They agree on its sign, and span 0.09 eV (1% of ωB97M-V's).", "of_which_eV": {"spin–orbit": -0.01}}, "adiabatic_ionisation_energy": {"eV": {"ωB97M-V": 7.12, "PBE0-D3(BJ)": 7.08, "r²SCAN-D4": 7.06, "B2GP-PLYP-D3(BJ)": 7.07, "CCSD(T)": 7.12}, "agreement": "They agree on its sign, and span 0.06 eV (1% of ωB97M-V's).", "of_which_eV": {"zero-point": 0.01, "spin–orbit": 0.0}}, "the_ion's_relaxation_from_the_neutral's_structure_in_ωB97M-V_eV": -0.24, "the_orbital_that_is_emptied_in_ωB97M-V": {"percent_on": {"Zr 4d": 81, "Zr 5s": 11, "beyond the free atoms' filled and partly filled shells": 6}, "rms_radius_Å": 1.4, "without_that_electron_it_is_a": "doublet"}}, "attachment": {"vertical_electron_affinity": {"eV": {"ωB97M-V": 1.49, "PBE0-D3(BJ)": 1.29, "r²SCAN-D4": 1.3, "B2GP-PLYP-D3(BJ)": 1.38, "CCSD(T)": 1.51}, "agreement": "They agree on its sign, and span 0.22 eV (15% of ωB97M-V's).", "of_which_eV": {"spin–orbit": 0.02}}, "adiabatic_electron_affinity": {"eV": {"ωB97M-V": 1.66, "PBE0-D3(BJ)": 1.35, "r²SCAN-D4": 1.42, "B2GP-PLYP-D3(BJ)": 1.53, "CCSD(T)": 1.66}, "agreement": "They agree on its sign, and span 0.31 eV (19% of ωB97M-V's).", "of_which_eV": {"zero-point": 0.0, "spin–orbit": 0.02}}, "anion's_vertical_detachment_energy": {"eV": {"ωB97M-V": 1.67, "PBE0-D3(BJ)": 1.38, "r²SCAN-D4": 1.44, "B2GP-PLYP-D3(BJ)": 1.54, "CCSD(T)": 1.65}, "agreement": "They agree on its sign, and span 0.29 eV (17% of ωB97M-V's).", "of_which_eV": {"spin–orbit": 0.02}}, "the_ion's_relaxation_from_the_neutral's_structure_in_ωB97M-V_eV": -0.16, "the_extra_electron's_orbital_in_the_relaxed_anion_in_ωB97M-V": {"percent_on": {"Zr 5s": 58, "Zr 4d": 39}, "rms_radius_Å": 2.2, "without_that_electron_it_is_a": "triplet"}}, "breaking": {"a_threshold_is": "The least energy that an electron has to bring, for two parts at rest in their lowest forms. An ion can appear later than that, since no barrier or rate of breaking is calculated, and attachment happens only at the molecule's resonances, which aren't calculated either. A negative threshold means that the step gives out energy. To break a bond into neutrals or an ion pair, an electron usually has to excite the molecule first, which can take several eV more than the energy given. Only the breaks that are listed were calculated, and another, such as one within a ligand or the loss of H2 or HX, may need less.", "breaks": [{"parts": [{"species": "ZrI", "name": "zirconium monoiodide", "spins": {"ZrI": "quartet", "ZrI⁺": "triplet", "ZrI⁻": "triplet"}, "in_ωB97M-V_eV": {"adiabatic ionisation energy": 6.46, "adiabatic electron affinity": 1.26}}, {"species": "Cl", "name": "chlorine atom", "spins": {"Cl": "doublet", "Cl⁺": "triplet", "Cl⁻": "singlet"}, "in_ωB97M-V_eV": {"adiabatic ionisation energy": 12.99, "adiabatic electron affinity": 3.59}}], "thresholds": [{"bond dissociation energy at 0 K": "ZrClI → ZrI + Cl", "eV": {"ωB97M-V": 5.33, "PBE0-D3(BJ)": 5.23, "r²SCAN-D4": 5.25, "B2GP-PLYP-D3(BJ)": 5.38, "CCSD(T)": 5.42}, "agreement": "They agree on its sign, and span 0.19 eV (4% of ωB97M-V's).", "of_which_eV": {"zero-point": -0.03, "spin–orbit": -0.04}}, {"dissociative ionisation": "e⁻ + ZrClI → ZrI⁺ + Cl + 2 e⁻", "eV": {"ωB97M-V": 11.79, "PBE0-D3(BJ)": 11.73, "r²SCAN-D4": 11.8, "B2GP-PLYP-D3(BJ)": 11.73, "CCSD(T)": 11.8}, "agreement": "They agree on its sign, and span 0.07 eV (1% of ωB97M-V's).", "of_which_eV": {"zero-point": -0.02, "spin–orbit": -0.05}, "dissociation_energy_of_ZrClI⁺_into_these_in_ωB97M-V_eV": 4.67}, {"dissociative ionisation": "e⁻ + ZrClI → ZrI + Cl⁺ + 2 e⁻", "eV": {"ωB97M-V": 18.32, "PBE0-D3(BJ)": 18.2, "r²SCAN-D4": 18.28, "B2GP-PLYP-D3(BJ)": 18.27, "CCSD(T)": 18.32}, "agreement": "They agree on its sign, and span 0.12 eV (1% of ωB97M-V's).", "of_which_eV": {"zero-point": -0.03, "spin–orbit": -0.02}, "dissociation_energy_of_ZrClI⁺_into_these_in_ωB97M-V_eV": 11.2}, {"dissociative attachment": "e⁻ + ZrClI → ZrI⁻ + Cl", "eV": {"ωB97M-V": 4.07, "PBE0-D3(BJ)": 4.18, "r²SCAN-D4": 4.25, "B2GP-PLYP-D3(BJ)": 4.21, "CCSD(T)": 4.01}, "agreement": "They agree on its sign, and span 0.24 eV (6% of ωB97M-V's).", "of_which_eV": {"zero-point": -0.03, "spin–orbit": -0.04}, "dissociation_energy_of_ZrClI⁻_into_these_in_ωB97M-V_eV": 5.73}, {"dissociative attachment": "e⁻ + ZrClI → ZrI + Cl⁻", "eV": {"ωB97M-V": 1.75, "PBE0-D3(BJ)": 1.71, "r²SCAN-D4": 1.68, "B2GP-PLYP-D3(BJ)": 1.87, "CCSD(T)": 1.9}, "agreement": "They agree on its sign, and span 0.22 eV (13% of ωB97M-V's).", "of_which_eV": {"zero-point": -0.03, "spin–orbit": 0.0}, "dissociation_energy_of_ZrClI⁻_into_these_in_ωB97M-V_eV": 3.4}, {"ion pair": "e⁻ + ZrClI → ZrI⁺ + Cl⁻ + e⁻", "eV": {"ωB97M-V": 8.2, "PBE0-D3(BJ)": 8.22, "r²SCAN-D4": 8.23, "B2GP-PLYP-D3(BJ)": 8.22, "CCSD(T)": 8.27}, "agreement": "They agree on its sign, and span 0.07 eV (1% of ωB97M-V's).", "of_which_eV": {"zero-point": -0.02, "spin–orbit": -0.01}}]}, {"parts": [{"species": "ZrCl", "name": "zirconium monochloride", "spins": {"ZrCl": "quartet", "ZrCl⁺": "triplet", "ZrCl⁻": "triplet"}, "in_ωB97M-V_eV": {"adiabatic ionisation energy": 6.52, "adiabatic electron affinity": 1.13}}, {"species": "I", "name": "iodine atom", "spins": {"I": "doublet", "I⁺": "triplet", "I⁻": "singlet"}, "in_ωB97M-V_eV": {"adiabatic ionisation energy": 10.32, "adiabatic electron affinity": 2.92}}], "thresholds": [{"bond dissociation energy at 0 K": "ZrClI → ZrCl + I", "eV": {"ωB97M-V": 3.81, "PBE0-D3(BJ)": 3.85, "r²SCAN-D4": 3.83, "B2GP-PLYP-D3(BJ)": 4.09, "CCSD(T)": 3.97}, "agreement": "They agree on its sign, and span 0.28 eV (7% of ωB97M-V's).", "of_which_eV": {"zero-point": -0.02, "spin–orbit": -0.28}}, {"dissociative ionisation": "e⁻ + ZrClI → ZrCl⁺ + I + 2 e⁻", "eV": {"ωB97M-V": 10.33, "PBE0-D3(BJ)": 10.48, "r²SCAN-D4": 10.49, "B2GP-PLYP-D3(BJ)": 10.55, "CCSD(T)": 10.44}, "agreement": "They agree on its sign, and span 0.22 eV (2% of ωB97M-V's).", "of_which_eV": {"zero-point": -0.01, "spin–orbit": -0.29}, "dissociation_energy_of_ZrClI⁺_into_these_in_ωB97M-V_eV": 3.21}, {"dissociative ionisation": "e⁻ + ZrClI → ZrCl + I⁺ + 2 e⁻", "eV": {"ωB97M-V": 14.13, "PBE0-D3(BJ)": 14.21, "r²SCAN-D4": 14.21, "B2GP-PLYP-D3(BJ)": 14.35, "CCSD(T)": 14.22}, "agreement": "They agree on its sign, and span 0.22 eV (2% of ωB97M-V's).", "of_which_eV": {"zero-point": -0.02, "spin–orbit": -0.49}, "dissociation_energy_of_ZrClI⁺_into_these_in_ωB97M-V_eV": 7.01}, {"dissociative attachment": "e⁻ + ZrClI → ZrCl⁻ + I", "eV": {"ωB97M-V": 2.68, "PBE0-D3(BJ)": 2.9, "r²SCAN-D4": 2.93, "B2GP-PLYP-D3(BJ)": 3.01, "CCSD(T)": 2.67}, "agreement": "They agree on its sign, and span 0.34 eV (13% of ωB97M-V's).", "of_which_eV": {"zero-point": -0.02, "spin–orbit": -0.29}, "dissociation_energy_of_ZrClI⁻_into_these_in_ωB97M-V_eV": 4.34}, {"dissociative attachment": "e⁻ + ZrClI → ZrCl + I⁻", "eV": {"ωB97M-V": 0.89, "PBE0-D3(BJ)": 0.88, "r²SCAN-D4": 0.82, "B2GP-PLYP-D3(BJ)": 1.17, "CCSD(T)": 1.03}, "agreement": "They agree on its sign, and span 0.35 eV (39% of ωB97M-V's).", "of_which_eV": {"zero-point": -0.02, "spin–orbit": 0.03}, "dissociation_energy_of_ZrClI⁻_into_these_in_ωB97M-V_eV": 2.54}, {"ion pair": "e⁻ + ZrClI → ZrCl⁺ + I⁻ + e⁻", "eV": {"ωB97M-V": 7.41, "PBE0-D3(BJ)": 7.51, "r²SCAN-D4": 7.49, "B2GP-PLYP-D3(BJ)": 7.63, "CCSD(T)": 7.51}, "agreement": "They agree on its sign, and span 0.22 eV (3% of ωB97M-V's).", "of_which_eV": {"zero-point": -0.01, "spin–orbit": 0.02}}]}], "notes": ["In ωB97M-V the lowest dissociative ionisation here is e⁻ + ZrClI → ZrCl⁺ + I + 2 e⁻, at 10.33 eV. It's the lowest in the other methods too.", "In ωB97M-V the lowest dissociative attachment here is e⁻ + ZrClI → ZrCl + I⁻, at 0.89 eV. It's the lowest in the other methods too."]}, "structures": [{"species": "ZrClI", "spin": "triplet", "⟨S²⟩_in_ωB97M-V": 2.0, "spins_relaxed": ["singlet", "triplet"], "electronic_energies_of_other_low_spins_over_this_one_eV": {"singlet": {"ωB97M-V": 0.09, "PBE0-D3(BJ)": 0.17, "r²SCAN-D4": 0.18, "B2GP-PLYP-D3(BJ)": 0.16, "note": "This is a mixture of spins (⟨S²⟩ is 0.88 in ωB97M-V), so the pure singlet's gap may differ much. It's probably about twice as large."}}, "starts_relaxed": {"by the learned potential": 18, "by DFT": 10}, "in_ωB97X-D3(BJ)": {"parts": [{"part": "Zr", "count": 1, "Hirshfeld_charge_e": 0.42, "Hirshfeld_spin": 1.93}, {"part": "Cl", "count": 1, "distances_Å": {"Zr–Cl": 2.351}, "Hirshfeld_charge_e": -0.24, "Hirshfeld_spin": 0.03}, {"part": "I", "count": 1, "distances_Å": {"Zr–I": 2.681}, "Hirshfeld_charge_e": -0.19, "Hirshfeld_spin": 0.04}], "angles_degrees": {"Cl–Zr–I": [149]}, "zero_point_energy_eV": 0.041, "harmonic_wavenumbers_cm⁻¹": "35 226 393", "atoms_Å": "Zr 0.000 0.000 0.000; Cl -2.153 -0.006 0.944; I 1.824 -1.204 -1.553"}}, {"species": "ZrClI⁺", "spin": "doublet", "⟨S²⟩_in_ωB97M-V": 0.75, "spins_relaxed": ["doublet", "quartet"], "starts_relaxed": {"by the learned potential": 40, "by DFT": 10}, "in_ωB97X-D3(BJ)": {"parts": [{"part": "Zr", "count": 1, "Hirshfeld_charge_e": 0.94, "Hirshfeld_spin": 0.99}, {"part": "Cl", "count": 1, "distances_Å": {"Zr–Cl": 2.25}, "Hirshfeld_charge_e": -0.04, "Hirshfeld_spin": 0.01}, {"part": "I", "count": 1, "distances_Å": {"Zr–I": 2.569}, "Hirshfeld_charge_e": 0.1, "Hirshfeld_spin": 0.0}], "angles_degrees": {"Cl–Zr–I": [111]}, "zero_point_energy_eV": 0.052, "harmonic_wavenumbers_cm⁻¹": "77 293 470", "atoms_Å": "Zr 0.000 0.000 0.000; Cl -2.073 -0.681 0.547; I 1.174 -1.704 -1.524"}}, {"species": "ZrClI⁻", "spin": "doublet", "⟨S²⟩_in_ωB97M-V": 0.76, "spins_relaxed": ["doublet", "quartet"], "electronic_energies_of_other_low_spins_over_this_one_eV": {"quartet": {"ωB97M-V": 0.29, "PBE0-D3(BJ)": -0.09, "r²SCAN-D4": -0.03, "B2GP-PLYP-D3(BJ)": 0.24}}, "starts_relaxed": {"by the learned potential": 40, "by DFT": 16}, "in_ωB97X-D3(BJ)": {"parts": [{"part": "Zr", "count": 1, "Hirshfeld_charge_e": -0.25, "Hirshfeld_spin": 0.99}, {"part": "Cl", "count": 1, "distances_Å": {"Zr–Cl": 2.405}, "Hirshfeld_charge_e": -0.37, "Hirshfeld_spin": 0.01}, {"part": "I", "count": 1, "distances_Å": {"Zr–I": 2.75}, "Hirshfeld_charge_e": -0.38, "Hirshfeld_spin": 0.01}], "angles_degrees": {"Cl–Zr–I": [179]}, "zero_point_energy_eV": 0.037, "harmonic_wavenumbers_cm⁻¹": "40 40 185 340", "atoms_Å": "Zr 0.000 0.000 0.000; Cl -2.005 0.535 1.216; I 2.279 -0.601 -1.418"}}], "notes_on_the_results": {"doubts": ["The spin–orbit shift, which is only rough for a transition metal's ions, is 0.49 eV for e⁻ + ZrClI → ZrCl + I⁺ + 2 e⁻.", "The methods disagree on the spin of ZrClI⁻: the quartet is lower in PBE0-D3(BJ) and r²SCAN-D4, by up to 0.09 eV. The relaxed ZrClI⁻ is taken as the doublet in every method.", "The doublet of ZrI lies too close to its quartet to be sure of its spin.", "In the reference determinant of B2GP-PLYP-D3(BJ), ZrI⁻ is a mixture of spins (⟨S²⟩ is 2.24, against 2.00 for a pure triplet), which makes B2GP-PLYP-D3(BJ) less sure.", "The doublet of ZrCl lies too close to its quartet to be sure of its spin.", "In the reference determinant of B2GP-PLYP-D3(BJ), ZrCl⁻ is a mixture of spins (⟨S²⟩ is 2.22, against 2.00 for a pure triplet), which makes B2GP-PLYP-D3(BJ) less sure.", "The lowest state of ZrClI⁺ at the neutral's structure differs from the neutral's by more than one electron's orbital, so a spectrum's first strong band may be another's."]}, "run_times": ["search over shapes, conformers and spins, with the learned potential OrbMol-v2 (3 atoms): 8 s on 4 vCPUs (Intel Xeon).", "ωB97X-D3(BJ) relaxations of a neutral species, with its vibrations, and its single points in four functionals and with spin–orbit coupling, and its ions at that structure, its Hartree–Fock orbitals and its dipole in small fields, in PySCF, 5 runs (1 to 3 atoms): 20 to 1,042 s each on 4 vCPUs (AMD EPYC).", "CCSD(T) in a quadruple-zeta basis, in PySCF, 3 runs (3 atoms): 108 to 736 s each on 8 vCPUs (AMD EPYC).", "search over the ions' shapes, conformers and spins, with the learned potential OrbMol-v2 (3 atoms): 25 s on 4 vCPUs (AMD EPYC).", "ωB97X-D3(BJ) relaxations of a cation, with its vibrations, and its single points in four functionals and with spin–orbit coupling, in PySCF, 5 runs (1 to 3 atoms): 14 to 322 s each on 4 vCPUs (AMD EPYC).", "ωB97X-D3(BJ) relaxations of an anion, with its vibrations, and its single points in four functionals and with spin–orbit coupling, in PySCF, 5 runs (1 to 3 atoms): 13 to 734 s each on 4 vCPUs (AMD EPYC, Intel Xeon).", "CCSD(T) in a quadruple-zeta basis, in PySCF, 12 runs (1 to 2 atoms): 6 to 272 s each on 4 vCPUs (AMD EPYC, Intel Xeon)."]}